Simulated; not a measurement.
{"property": "hyperfine couplings of a paramagnetic defect, as ESR and ENDOR would see them", "host": "silicon", "formula": "Si", "defect": "an interstitial Au", "symbol": "Au_i", "charge": 0, "spin_S": "1/2", "method": "Every coupling is calculated by DFT, and not measured, in the plane-wave PAW program VASP 6.6.1 (a patched build), with the tensors as in Szász, Hornos, Marsman and Gali (Phys. Rev. B 88, 075202). Each is under its method's name: the screened hybrid HSE06; DD-PBE0, an unscreened hybrid with a share of 1/ε∞ = 0.089 of exact exchange (with ε∞ from HSE06 in our DFT code); the meta-GGA r²SCAN; or the GGA PBEsol. With less exact exchange a trapped carrier tends to spread further. The cell has 216 sites, on r²SCAN's lattice from our DFT code, with the Γ point alone, a cutoff of 400 eV and the PAW files Au and Si_GW. The starting structure and the spin came from an earlier search over sites, shapes and spins, in r²SCAN and HSE06 in our DFT code. HSE06 relaxed it at that spin, aiming at forces under 0.05 eV/Å. Each method was then made self-consistent at that one structure and spin, from HSE06's orbitals. To show the one k-point's error, which is probably smaller in the hybrids, PBEsol was also run on a 2×2×2 Monkhorst–Pack mesh. The contact term includes VASP's perturbative term for the core's polarisation at Au, which VASP finds with a GGA's potential in every method. It leaves out the frozen core's polarisation at Si. No quadrupole coupling is given for Au, as the field gradient there depends too much on the PAW file or on spin–orbit coupling. The calculation is scalar-relativistic, with no spin–orbit coupling, and so has no g shift and no orbital term. It has no vibrations either. Nuclear spins, moments and abundances are from EasySpin's table, after Stone (IAEA INDC(NDS)-0658 and 0650).", "lab_check": "For transition-metal guests' own nuclei, the method missed its check against 28 measured couplings: HSE06's median error in a coupling's size was 39%, with 8 within 30%. DD-PBE0's was 39%, r²SCAN's 51% and PBEsol's 48%. Even the 16 d³ and d⁵ ions of V to Fe, which have little orbital moment, were all too small in size in HSE06, by 30 to 57%. The 5 d⁷ and d⁸ ions of Co, Ni and Cu, whose orbital term is left out, were all too large, by 15 to 216%. For nuclei other than transition-metal guests' own, the method passed its check against 73 measured couplings of 45 centres: HSE06's median error in a coupling's size was 7%, with 65 within 30%. DD-PBE0's was 7%, r²SCAN's 10% and PBEsol's 19%. HSE06's median error in 16 measured quadrupole couplings' sizes was 8%, and 58 of 71 centres had the point group of their source's model. Signs weren't checked, and many of the measured values were read from abstracts or from others' tables. Another 8 measured centres have no finished calculation.", "known_error": "In tests in HSE06 on a few centres, the largest coupling of the atom with the most spin changed by up to 7% in a cell twice as large (5 centres, in SiC, AlN, Si₃N₄ and HfO₂), by up to 3% with a higher cutoff and finer grids (9 centres), and by under 1% when relaxed further (10). In the first two of those tests, weaker couplings changed by up to 11% and 6%. All of those were at the Γ point. For five more centres in smaller cells of InGaZnO₄, In₂O₃ and ZnO, three of them at a mean-value point, the higher cutoff and finer grids changed none by over 4%. In narrower gaps the spin reaches further, and the errors are larger: for Se⁺ in Si, in PBEsol, 512 sites on a mesh changed the nearest Si's coupling by about 20%, and a weaker one by over a factor of two. Each PAW file was tested on a few small radicals or free ions, against all-electron X2C in PySCF in the same functional, with the coupling's operator by our own code. Each isotope below has VASP's error in a for the worst test with s-like spin, and for the worst with pure p or d spin, whose a comes from polarisation alone, where there was such a test. Those errors are percentages of the all-electron HSE06 value, and a positive one lies on the side away from zero. With p or d spin, much of r²SCAN's and PBEsol's difference from HSE06 in a is this error in the core's treatment, so b and the atoms' spins compare the functionals more fairly. The field gradients weren't tested in that way. Quadrupole couplings of B, Zn, Ga, Ge and In may be somewhat off. Searching 47 defects again, with three times the random moves, found a state that was over 0.1 eV lower at 5 of their 154 stable charges (3%), all in oxides.", "definitions": "Couplings are for H = S·A·I, with the state's whole spin S, and include the sign of the isotope's magnetic moment. The isotropic part a is the contact term. The axial part b is half of the dipolar principal value of largest size, so an axial tensor has a + 2b along its axis and a − b across it. At g = 2, 28.0 MHz splits a line by 1 mT. Vzz is the electric field gradient's principal value of largest size, and η is |Vxx − Vyy|/|Vzz|. In the methods other than HSE06, b and Vzz are from the principal values whose axes lie nearest to HSE06's. An atom's spin is the net spin, in electrons, of all the space that is nearer to it than to any other atom, so a vacancy's is shared among its neighbours. The parts by angular momentum are those within its PAW sphere, which misses much of a diffuse orbital and can take in some of a neighbour's. Places are in Å from the defect's middle. They and the axes are in the Cartesian frame of the primitive cell below. A small v is a vacancy.", "notes": ["In the search this charge was never the lowest, at any Fermi level in the gap, so it would be seen only out of equilibrium, as after light or irradiation.", "In HSE06 18% of the net spin lies on the half of the cell's atoms that are furthest from the defect and from its main spins, so its couplings probably depend on the cell's size."], "structure_in_HSE06": {"in_words": "One Au lies between the sites, with 10 Si at 2.49 to 2.79 Å.", "atoms_as_element_x_y_z_spin": ["Au 0.00 0.00 0.00 0.13", "Si -1.44 -1.43 -1.45 0.02", "Si 1.45 -1.43 1.44 0.02", "Si -1.43 1.46 1.44 0.02", "Si 1.44 1.46 -1.44 0.02", "Si 0.01 -2.76 -0.01 0.01", "Si -2.77 0.02 -0.01 0.01", "Si 0.01 0.02 2.77 0.01", "Si 0.00 0.02 -2.78 0.01", "Si 2.78 0.02 0.00 0.01", "Si 0.01 2.79 0.00 0.01"]}, "spin_on_all_atoms_by_element": {"HSE06": {"Au": 0.13, "Si": 0.87}, "DD-PBE0": {"Au": 0.12, "Si": 0.88}, "r²SCAN": {"Au": 0.12, "Si": 0.88}, "PBEsol": {"Au": 0.1, "Si": 0.9}, "PBEsol on the mesh": {"Au": 0.1, "Si": 0.9}}, "isotopes": {"¹⁹⁷Au": {"I": "3/2", "γ/2π_MHz/T": 0.741, "Q_barn": 0.547, "natural_abundance_percent": 100.0, "tests_on_radicals": {"with pure d spin": {"all_electron_a_in_HSE06_MHz": -179, "VASP's_error_percent": {"HSE06": -9, "PBEsol": 14}}, "with s-like spin": {"all_electron_a_in_HSE06_MHz": 2786, "VASP's_error_percent": {"HSE06": 5, "r²SCAN": 8, "PBEsol": 12}}, "VASP's_error_in_b_in_HSE06_percent": 25}}, "²⁹Si": {"I": "1/2", "γ/2π_MHz/T": -8.465, "natural_abundance_percent": 4.6832, "tests_on_radicals": {"with s-like spin": {"all_electron_a_in_HSE06_MHz": -416, "VASP's_error_percent": {"HSE06": 1, "r²SCAN": -5, "PBEsol": 2}}, "with pure p spin": {"all_electron_a_in_HSE06_MHz": -145, "VASP's_error_percent": {"HSE06": 3, "r²SCAN": -15, "PBEsol": 8}}, "VASP's_error_in_b_in_HSE06_percent": -1}}}, "about_the_shells": "No symmetry was imposed on the runs. The approximate point group has those of the crystal's operations that keep the nearby atoms within 0.07 Å (0.2 Å in a flexible network, if its bonds match), and the main spins and their couplings within 15%, in HSE06 or on a mesh if one was run. Spins and tensors are averaged over it, since the supercell and its k-point often have less symmetry than the defect. Where they split like nuclei by more than that, the group found is too low. A shell is the nuclei of one element that lie about as far from the defect's middle and whose principal values match within about 5% of the largest, by symmetry or by chance. Its values are their mean, and its place, neighbours and axis are those of one of them. Only the defect's own atoms, those with the most spin and the most strongly coupled are given, and none that lies nearly as close to the defect's image in the next cell. The values are for one frozen structure, whose spin can be gathered on fewer atoms than ESR finds. A real centre that hops or tunnels between like distortions shows their average, and one on another of the host's sites may differ.", "approximate_point_group": "Td", "shells": [{"nucleus": "¹⁹⁷Au", "count": 1, "role": "the defect's own and the one with the most spin in HSE06", "place_Å": "0.00 0.00 0.00", "neighbours": "10 Si at 2.49 to 2.79 Å", "spin_on_each_atom": {"HSE06": 0.126, "DD-PBE0": 0.116, "r²SCAN": 0.119, "PBEsol": 0.102, "PBEsol on the mesh": 0.105}, "spin_in_its_sphere_in_HSE06": {"s": 0.115, "p": 0.002}, "isotropic_a_MHz": {"HSE06": 810, "DD-PBE0": 761, "r²SCAN": 812, "PBEsol": 682, "PBEsol on the mesh": 701}, "core's_part_of_a_in_HSE06_MHz": 4.16, "axial_b_MHz": {"HSE06": 0.0, "DD-PBE0": 0.0, "r²SCAN": 0.0, "PBEsol": 0.0, "PBEsol on the mesh": 0.0}, "principal_values_in_HSE06_MHz": [810, 810, 810]}, {"nucleus": "²⁹Si", "count": 4, "place_Å": "-2.79 -2.78 -2.80", "from_the_nearest_atom_with_the_most_spin_Å": 4.83, "neighbours": "4 Si at 2.34 to 2.35 Å", "spin_on_each_atom": {"HSE06": 0.037, "DD-PBE0": 0.036, "r²SCAN": 0.039, "PBEsol": 0.032, "PBEsol on the mesh": 0.033}, "spin_in_its_sphere_in_HSE06": {"s": 0.008, "p": 0.012}, "isotropic_a_MHz": {"HSE06": -69.9, "DD-PBE0": -64.8, "r²SCAN": -68.0, "PBEsol": -60.5, "PBEsol on the mesh": -59.0}, "axial_b_MHz": {"HSE06": -3.74, "DD-PBE0": -3.58, "r²SCAN": -3.84, "PBEsol": -3.1, "PBEsol on the mesh": -3.39}, "principal_values_in_HSE06_MHz": [-77.4, -66.2, -66.2], "axis_of_b_in_HSE06": "0.58 0.58 0.58"}, {"nucleus": "²⁹Si", "count": 4, "place_Å": "-1.44 -1.43 -1.45", "from_the_nearest_atom_with_the_most_spin_Å": 2.49, "neighbours": "4 Si at 2.34 to 2.44 Å and 1 Au at 2.49 Å", "spin_on_each_atom": {"HSE06": 0.022, "DD-PBE0": 0.022, "r²SCAN": 0.022, "PBEsol": 0.021, "PBEsol on the mesh": 0.022}, "spin_in_its_sphere_in_HSE06": {"s": 0.005, "p": -0.002, "d": 0.006}, "isotropic_a_MHz": {"HSE06": -49.4, "DD-PBE0": -48.1, "r²SCAN": -48.3, "PBEsol": -44.3, "PBEsol on the mesh": -40.4}, "axial_b_MHz": {"HSE06": 0.81, "DD-PBE0": 0.54, "r²SCAN": 0.93, "PBEsol": 0.25, "PBEsol on the mesh": 0.19}, "principal_values_in_HSE06_MHz": [-50.2, -50.2, -47.8], "axis_of_b_in_HSE06": "0.58 0.58 0.58"}, {"nucleus": "²⁹Si", "count": 6, "place_Å": "-2.77 0.02 -0.01", "from_the_nearest_atom_with_the_most_spin_Å": 2.77, "neighbours": "4 Si at 2.35 to 2.44 Å and 1 Au at 2.77 Å", "spin_on_each_atom": {"HSE06": 0.013, "DD-PBE0": 0.013, "r²SCAN": 0.012, "PBEsol": 0.013, "PBEsol on the mesh": 0.015}, "spin_in_its_sphere_in_HSE06": {"s": 0.002, "d": 0.002}, "isotropic_a_MHz": {"HSE06": -22.7, "DD-PBE0": -22.4, "r²SCAN": -21.6, "PBEsol": -22.0, "PBEsol on the mesh": -19.3}, "axial_b_MHz": {"HSE06": 0.17, "DD-PBE0": 0.19, "r²SCAN": 0.1, "PBEsol": 0.21, "PBEsol on the mesh": 0.26}, "principal_values_in_HSE06_MHz": [-22.9, -22.9, -22.4], "axis_of_b_in_HSE06": "0.00 -0.71 0.71"}, {"nucleus": "²⁹Si", "count": 4, "place_Å": "-2.72 -2.70 2.72", "from_the_nearest_atom_with_the_most_spin_Å": 4.7, "neighbours": "4 Si at 2.36 Å", "spin_on_each_atom": {"HSE06": 0.003, "DD-PBE0": 0.003, "r²SCAN": 0.003, "PBEsol": 0.004, "PBEsol on the mesh": 0.004}, "spin_in_its_sphere_in_HSE06": {"s": 0.002}, "isotropic_a_MHz": {"HSE06": -20.3, "DD-PBE0": -20.8, "r²SCAN": -20.7, "PBEsol": -23.3, "PBEsol on the mesh": -22.7}, "axial_b_MHz": {"HSE06": -0.3, "DD-PBE0": -0.27, "r²SCAN": -0.37, "PBEsol": -0.23, "PBEsol on the mesh": -0.15}, "principal_values_in_HSE06_MHz": [-20.9, -20.0, -20.0], "axis_of_b_in_HSE06": "0.58 0.58 -0.58"}, {"nucleus": "²⁹Si", "count": 4, "caution": "Some of these results are doubtful; see the notes after them.", "place_Å": "-4.08 4.10 -4.09", "from_the_nearest_atom_with_the_most_spin_Å": 7.08, "neighbours": "4 Si at 2.36 Å", "spin_on_each_atom": {"HSE06": 0.001, "DD-PBE0": 0.001, "r²SCAN": 0.001, "PBEsol": 0.002, "PBEsol on the mesh": 0.001}, "isotropic_a_MHz": {"HSE06": -4.66, "DD-PBE0": -4.89, "r²SCAN": -4.44, "PBEsol": -4.94, "PBEsol on the mesh": -1.4}, "axial_b_MHz": {"HSE06": -0.02, "DD-PBE0": -0.02, "r²SCAN": -0.03, "PBEsol": -0.03, "PBEsol on the mesh": -0.02}, "principal_values_in_HSE06_MHz": [-4.7, -4.64, -4.64], "notes_on_the_results": {"caution": ["Between the one k-point and the mesh, PBEsol differs by over a third in this shell's largest hyperfine coupling, so every method is rough there."]}}, {"nucleus": "²⁹Si", "count": 12, "place_Å": "-1.35 6.83 6.81", "from_the_nearest_atom_with_the_most_spin_Å": 9.74, "neighbours": "4 Si at 2.35 to 2.36 Å", "spin_on_each_atom": {"HSE06": 0.005, "DD-PBE0": 0.005, "r²SCAN": 0.005, "PBEsol": 0.005, "PBEsol on the mesh": 0.004}, "spin_in_its_sphere_in_HSE06": {"p": 0.001}, "isotropic_a_MHz": {"HSE06": -3.49, "DD-PBE0": -3.44, "r²SCAN": -3.59, "PBEsol": -3.37, "PBEsol on the mesh": -4.91}, "axial_b_MHz": {"HSE06": -0.29, "DD-PBE0": -0.3, "r²SCAN": -0.33, "PBEsol": -0.28, "PBEsol on the mesh": -0.12}, "principal_values_in_HSE06_MHz": [-4.08, -3.29, -3.12], "axis_of_b_in_HSE06": "0.96 0.19 0.19"}, {"nucleus": "²⁹Si", "count": 12, "place_Å": "-1.36 4.12 -1.37", "from_the_nearest_atom_with_the_most_spin_Å": 4.55, "neighbours": "4 Si at 2.35 to 2.36 Å", "spin_on_each_atom": {"HSE06": 0.011, "DD-PBE0": 0.01, "r²SCAN": 0.011, "PBEsol": 0.01, "PBEsol on the mesh": 0.01}, "spin_in_its_sphere_in_HSE06": {"p": 0.002}, "isotropic_a_MHz": {"HSE06": -1.9, "DD-PBE0": -1.47, "r²SCAN": -2.0, "PBEsol": -1.07, "PBEsol on the mesh": -2.7}, "axial_b_MHz": {"HSE06": -0.87, "DD-PBE0": -0.84, "r²SCAN": -0.96, "PBEsol": -0.76, "PBEsol on the mesh": -0.73}, "principal_values_in_HSE06_MHz": [-3.64, -1.09, -0.98], "axis_of_b_in_HSE06": "0.71 -0.02 0.71"}], "agreement_between_methods": {"about": "Each is against HSE06. The overlap is 1 − Σ|s − s′|/Σ(|s| + |s′|) over all atoms, and is 1 where their spins are the same. The counts and the mean are over the shells above that have a principal value of 5 MHz or more in HSE06, and the mean is of the changes' sizes, in the principal value whose axis lies nearest to that of HSE06's largest.", "DD-PBE0": {"overlap_of_the_atoms'_spins": 0.98, "shells_with_the_same_sign_of_a": "5 of 5", "same_strongest_shell": true, "mean_change_in_the_largest_principal_value_percent": 4}, "r²SCAN": {"overlap_of_the_atoms'_spins": 0.98, "shells_with_the_same_sign_of_a": "5 of 5", "same_strongest_shell": true, "mean_change_in_the_largest_principal_value_percent": 2}, "PBEsol": {"overlap_of_the_atoms'_spins": 0.95, "shells_with_the_same_sign_of_a": "5 of 5", "same_strongest_shell": true, "mean_change_in_the_largest_principal_value_percent": 11}}, "host_crystal": {"space_group": "Fd-3m", "primitive_cell_Å": ["0.0000 2.7221 -2.7221", "-2.7221 -2.7221 0.0000", "0.0000 2.7221 2.7221"], "supercell_matrix": [[-3, -6, -3], [-3, 0, 3], [-3, 0, -3]], "nearest_image_Å": 16.3}, "run_times": ["a rough start in PBEsol or PBEsol+U, an HSE06 relaxation, and the couplings in HSE06 and then in the three other methods, and in PBEsol on a mesh, in VASP (217 atoms): 10,486 s on 32 vCPUs (AMD EPYC)."]}